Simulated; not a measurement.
{"formula": "LiAcMgPt2", "space_group": "I-4m2", "property": "electric field gradients and quadrupole couplings", "method": {"name": "r²SCAN", "program": "dft", "known_error": "These runs use's own PAW data, which differ from the ground state's."}, "notes": ["The gradients are for atoms at rest. Vzz is the tensor's principal value of largest size. A coupling is the size of eQVzz/h, for the isotope's tabulated quadrupole moment Q (Stone, IAEA, INDC(NDS)-0833, 2021).", "Spin–orbit coupling is left out, which can move the gradients at and beside Pt. In our tests it moved some heavy elements' by next to nothing, and Bi's in Bi₂Se₃ by over half.", "We haven't compared a gradient at Ac and Pt with measurement, so the known error doesn't cover it."], "caution": "Some of these results are doubtful; see the notes after them.", "values": {"sites": {"Li": {"Vzz_1e21_V_per_m2": 0.0}, "Ac": {"Vzz_1e21_V_per_m2": 18.5, "asymmetry": 0.0}, "Mg": {"Vzz_1e21_V_per_m2": -0.23, "asymmetry": 0.0, "isotope": "25Mg", "quadrupole_coupling_size_MHz": 1.1, "highest_NQR_line_MHz": 0.33}, "Pt": {"Vzz_1e21_V_per_m2": -26.6, "asymmetry": 0.42, "Vzz_axis": "along c (towards a neighbouring Pt)"}}}, "structure": {"cell": {"a": 4.112, "c": 12.492}, "sites": [["Li", "2a", 0, 0, 0], ["Ac", "2c", 0, 0.5, 0.25], ["Mg", "2b", 0, 0, 0.5], ["Pt", "4f", 0, 0.5, 0.6393]], "relaxed_in": "r²SCAN", "starting_structure": "a calculated one from the Alexandria database"}, "ground_state": {"method": "r²SCAN", "program": "dft", "energy_above_hull_meV_per_atom": 0, "magnetic_order": "none"}, "notes_on_the_results": {"notes": ["By Löwdin's projections in the DFT code, Pt's d orbitals hold 9.25 electrons, and dxy + dx²−y² − (dxz + dyz)/2 − dz² is 0.00, with z along the axis of Vzz. These counts move charge from anions to cations, so they compare only between sites with like neighbours, and to about 0.03 electron. A positive imbalance makes Vzz more positive, but uneven p orbitals, which aren't counted, often outweigh it.", "At Li, Vzz is under 0.005 in size, and is counted as zero.", "The gradient at Pt is what is left of large parts that cancel.", "At Ac and Mg, a coarser mesh of k-points may change the gradient by up to a quarter, or by 0.04 × 10²¹ V/m² where it is small."]}, "run_times": {"this_property": ["r²SCAN single point with electric field gradients (5 atoms, 4,000 k-points): 1.8 min on 4 vCPUs (Intel Xeon).", "r²SCAN single point with electric field gradients on a coarser k-mesh as a check (5 atoms, 1,944 k-points): 46 s on 4 vCPUs (Intel Xeon).", "r²SCAN single point (5 atoms, 800 k-points): 38 s on 4 vCPUs (Intel Xeon).", "Together these used 13 vCPU-minutes."]}}